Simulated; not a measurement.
{"formula": "AuSc3O6", "space_group": "P-1", "property": "lattice thermal conductivity", "of": {"temperature_K": 300}, "method": {"name": "the phonons' Boltzmann equation with three-phonon, four-phonon and isotope scattering, and wave-like tunnelling between branches, on forces from r²SCAN", "program": "The DFT code, phono3py 4.13 and FourPhonon 1.3, with our own scripts for the force constants", "known_error": "In our test of r²SCAN near 300 K on 44 crystals that are bonded in three dimensions, it lay typically 13% above single crystals' measured values and 50% above polycrystals', and one in ten was off by a factor of 2."}, "notes": ["The crystal is taken as perfectly ordered, and any mixing of its elements on one kind of site, as in a solid solution, would usually lower the conductivity, and greatly if their masses differ widely.", "The conductivity is a mean over directions, for the perfect lattice as it is at 0 K, whether or not that survives to this temperature.", "The force constants were fitted to the forces in 142 randomly displaced supercells, with Born charges found by perturbation theory with r²SCAN.", "The strongest bonds set the cubic forces' share, which says little of a loosely held atom.", "The carriers' medians are weighted by the heat that each mode carries, and that of the free path needn't be the product of the other two. These medians follow whichever modes still carry the heat, so more scattering can raise them.", "Branches are counted from the lowest at each wavevector.", "The phonons' mesh has 945 wavevectors, and a listed mode's share of the heat is that of all its equivalent wavevectors together. The modes nearest Γ also stand for the longer waves that the mesh misses, so their shares, and those of the lowest frequencies, depend on the mesh.", "Tunnelling between branches is in the conductivity, and is left out of the shares of the heat and of the medians.", "An element's sites are numbered in the order in which the structure lists them.", "Wavevectors q are in the reciprocal axes of the conventional cell.", "The values leave out spin–orbit coupling.", "The remaining notes are on the crystal's structure and ground state.", "In our tests on compounds of Rh, Ir, Pd, Pt or Au with oxygen or a halogen, the gap in r²SCAN was typically 30 to 50% narrower than HSE06's, which may itself be too wide."], "values": {"conductivity_W_per_m_K": 7.5, "conductivity_by_axis_W_per_m_K": {"a": 9.1, "b": 8.0, "c": 5.8}, "principal_conductivities_W_per_m_K": [5.3, 7.7, 9.4], "isotopically_pure_conductivity_W_per_m_K": 7.5, "conductivity_in_100_nm_grains_W_per_m_K": 4.9, "conductivity_by_axis_within_one_100_nm_grain_W_per_m_K": {"a": 5.9, "b": 5.2, "c": 3.9}, "frequency_below_which_heat_is_carried_in_100_nm_grains_cm-1": {"50%": 96, "90%": 344}, "percent_of_heat_by_the_lowest_three_branches_in_100_nm_grains": 64, "lattice_thermal_diffusivity_mm2_per_s": 2.7, "isochoric_heat_capacity_MJ_per_m3_K": 2.76, "heat_carriers": {"median_free_path_nm": 40, "median_speed_km_per_s": 3.4, "median_lifetime_ps": 11, "percent_of_heat_capacity_that_carries_half_the_heat": 0.67}, "frequency_below_which_heat_is_carried_cm-1": {"50%": 70, "90%": 277}, "percent_of_heat_by_frequency_cm-1": {"0 to 50": 28, "50 to 100": 39, "100 to 150": 11, "150 to 200": 4, "200 to 250": 5, "250 to 300": 4, "300 to 350": 3, "350 to 400": 2, "over 400": 4}, "percent_of_heat_by_branch": {"1": 22, "2": 30, "3": 25, "4": 2, "5": 2, "6": 1, "7 to 30": 18}, "modes_that_carry_the_most_heat": [{"branch": 3, "at": "q = (0, 1/9, 0)", "equivalent_wavevectors": 2, "frequency_cm-1": 56, "speed_km_per_s": 7.7, "lifetime_ps": 30, "percent_of_heat": 3.6}, {"branch": 3, "at": "q = (1/15, 0, 0)", "equivalent_wavevectors": 2, "frequency_cm-1": 45, "speed_km_per_s": 6.1, "lifetime_ps": 47, "percent_of_heat": 3.4}, {"branch": 2, "at": "q = (1/15, 0, 0)", "equivalent_wavevectors": 2, "frequency_cm-1": 25, "speed_km_per_s": 4.2, "lifetime_ps": 78, "percent_of_heat": 2.6}, {"branch": 3, "at": "q = (1/15, 0, 1/7)", "equivalent_wavevectors": 2, "frequency_cm-1": 64, "speed_km_per_s": 6.7, "lifetime_ps": 26, "percent_of_heat": 2.3}, {"branch": 1, "at": "q = (0, 1/9, 0)", "equivalent_wavevectors": 2, "frequency_cm-1": 22, "speed_km_per_s": 3.2, "lifetime_ps": 100, "percent_of_heat": 2.2}, {"branch": 2, "at": "q = (1/15, −1/9, 0)", "equivalent_wavevectors": 2, "frequency_cm-1": 42, "speed_km_per_s": 4.1, "lifetime_ps": 74, "percent_of_heat": 2.1}, {"branch": 1, "at": "q = (0, 0, 1/7)", "equivalent_wavevectors": 2, "frequency_cm-1": 26, "speed_km_per_s": 4.1, "lifetime_ps": 54, "percent_of_heat": 1.9}, {"branch": 2, "at": "q = (1/15, −1/9, 1/7)", "equivalent_wavevectors": 2, "frequency_cm-1": 50, "speed_km_per_s": 4.1, "lifetime_ps": 64, "percent_of_heat": 1.8}], "heat_capacity_weighted_anharmonic_linewidth_percent_of_frequency": 2.4, "cubic_forces_at_classical_thermal_displacements_percent_of_harmonic": 15, "four_phonon_percent_of_heat_carrying_phonons_scattering": 5, "tunnelling_percent_of_conductivity": 6}, "structure": {"cell": {"a": 3.272, "b": 5.285, "c": 6.785, "alpha": 88.46, "beta": 77.81, "gamma": 89}, "sites": [["Au", "1a", 0, 0, 0], ["Sc", "1b", 0, 0, 0.5], ["Sc", "2i", 0.386, 0.5292, 0.758], ["O", "2i", 0.1228, 0.1981, 0.2253], ["O", "2i", 0.1732, 0.6672, 0.1032], ["O", "2i", 0.4717, 0.2552, 0.5413]], "relaxed_in": "r²SCAN", "starting_structure": "a calculated one, made by putting other elements into a structure from the Materials Project or the Crystallography Open Database and relaxing it with the learned potential PET-OMat"}, "ground_state": {"method": "r²SCAN", "program": "dft", "energy_above_hull_meV_per_atom": 20, "magnetic_order": "none"}, "notes_on_the_results": {"notes": ["The direction of the lowest principal value lies 9° from the normal to a and b.", "The conductivity would be 5% higher without four-phonon scattering, and unchanged in the relaxation-time approximation.", "Our own correction for the longest sound waves, which phono3py's mesh samples poorly, gives 14% of the conductivity.", "The grains' walls are taken to scatter every phonon. The conductivity in grains includes 0.48 W/(m K) of tunnelling, which was calculated again with the walls' scattering added to the modes' widths. The values by axis within one grain include tunnelling.", "Tunnelling isn't calculated again for the mean values without four-phonon scattering and with one isotope of each element, but is held at 0.48 W/(m K).", "By the fitted force constants, the lowest optical mode at Γ is 130 cm⁻¹, moving the atoms mostly along a, with 50% of its kinetic energy on Sc (43% on Sc1) and 41% on Au; and the lowest mode of the waves that double the cell, at q = (0, 0, 1/2), is 75 cm⁻¹, with 79% of its kinetic energy on Au, 11% on O and 10% on Sc (10% on Sc2). A mode can be low because its atoms are heavy, so these shares needn't show which atom is held most loosely.", "A separate calculation of its harmonic spectrum, by frozen waves, found no imaginary mode at its own wavevectors."]}, "run_times": {"this_property": ["Drawing of randomly displaced supercells: 2 s on 4 vCPUs (AMD EPYC).", "r²SCAN single point, 138 runs: from 7 s (30 atoms, 2×2×2 k-mesh) to 35 s (50 atoms, 8 k-points) on 4 vCPUs, summing to 40 min.", "r²SCAN single point, 8 runs (50 atoms): from 9 s to 12 s (both of those: 12 k-points) on 16 vCPUs (AMD EPYC), summing to 83 s.", "r²SCAN DFPT permittivity and Born charges with their ground state (10 atoms, 128 k-points, further k-points of its own for the field's response): 11 s on 16 vCPUs (AMD EPYC).", "phono3py and FourPhonon, phonon Boltzmann transport with three-phonon scattering and randomly sampled four-phonon processes, after a fit of force constants to given forces (10 atoms, 945 three-phonon q-points): 8.7 min on 16 vCPUs (AMD EPYC).", "Together these used 5.4 vCPU-hours."]}}